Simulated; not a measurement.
{"formula": "PbTi3O7", "space_group": "P2_1/m", "property": "point defect", "of": {"defect": "O vacancy", "site": ["O", "2e", 0.8324, 0.25, 0.9443]}, "method": {"name": "DD-RSH-CAM supercell at one k-point, with the atoms held where r²SCAN left them after a search in PBEsol, and corrected for its size", "program": "VASP 6.6.1, with our DFT code for the band gap and the permittivities, and pydefect 0.10.1 for the correction", "known_error": "Seven anion vacancies' levels were 0.2 eV from measured ones on average."}, "notes": ["VASP then ran DD-RSH-CAM on four of the defect's structures and on the perfect cell, with the atoms held. Those are the states that were stable in r²SCAN or might become so, and the hybrid hasn't tested any other charge. The valence-band top is the perfect cell's highest level, moved by r²SCAN's step from its k-point to the true top, and the gap of 4.0 eV is DD-RSH-CAM's by our DFT code. These values leave out spin–orbit coupling, which hardly changes the ground state's gap. DD-RSH-CAM's share of exact exchange falls from 100% at short range to 17% at long range, which is the inverse of the crystal's electronic permittivity, and is half way between at 0.3 Å. Where a band edge is made of d levels whose shell isn't full, DD-RSH-CAM's gap can be far too wide: by 1 to 3 eV in the monoxides from MnO to NiO (Liu et al., 2020, J. Phys.: Condens. Matter 32, 015502). In our tests it is 0.7 eV too wide in TiO₂, whose shell is empty, and in LiCoO₂, whose cobalt has no moment, it is 6.5 eV where HSE06 gives 4.2.", "The remaining notes are on the crystal's structure and ground state.", "The gap in r²SCAN is typically 20 to 30% too narrow, by our tests."], "caution": "Some of these results are doubtful; see the notes after them.", "values": {"host_band_gap_eV": 4.02, "stable_charges": [2, 0], "further_charges_may_be_stable": true, "transition_levels": [{"charges": "+2/0", "above_valence_band_eV": 2.92, "below_conduction_band_eV": 1.1}]}, "structure": {"cell": {"a": 6.608, "b": 3.805, "c": 10.756, "beta": 98.2}, "sites": [["Pb", "2e", 0.0043, 0.25, 0.1503], ["Ti", "2e", 0.2537, 0.25, 0.6553], ["Ti", "2e", 0.5516, 0.25, 0.8986], ["Ti", "2e", 0.6942, 0.25, 0.5653], ["O", "2e", 0.2505, 0.25, 0.8237], ["O", "2e", 0.3556, 0.25, 0.4788], ["O", "2e", 0.4739, 0.25, 0.0732], ["O", "2e", 0.566, 0.25, 0.7143], ["O", "2e", 0.7444, 0.25, 0.383], ["O", "2e", 0.8324, 0.25, 0.9443], ["O", "2e", 0.9552, 0.25, 0.6291]], "relaxed_in": "r²SCAN", "starting_structure": "a calculated one from the Materials Project"}, "ground_state": {"method": "r²SCAN", "program": "our DFT code", "energy_above_hull_meV_per_atom": 0, "magnetic_order": "none"}, "notes_on_the_results": {"notes": ["Charges from +2 to 0 were calculated, in a supercell of 88 atoms whose images lie 10.1 Å apart. There, at one mean-value k-point, away from Γ, VASP relaxed seven defect structures with PBEsol, and then, with r²SCAN, the best at each charge that the defect held. A relaxation stops, often at its first step in the second functional, once it is predicted to gain under 4 meV more in the first or 8 meV in the second, and that gain is counted. One that runs out of steps may have up to 50 meV left. The size correction (after Kumagai and Oba) uses a static permittivity of 32 to 65 by axis. Of three sites it is on the one that is lowest at a charge of +2, by 0.51 and 1.79 eV in PBEsol. Its other charges were started only there, and on another site its levels may differ. Of the seven sites that O has, only three were calculated.", "As the Fermi level rises through the gap, the defect's charge goes from +2 to 0. (+2/0) lies 2.92 eV above the valence-band top and 1.10 eV below the conduction-band bottom. It takes more than one electron at once, but there the charge +1 lies 0.04 eV higher, so near that a negative U isn't shown. No negative state was found to be stable in the gap.", "Counting from the valence-band top, the study from r²SCAN's energies, in HSE06's gap of 3.3 eV, has (+2/0) at 2.55 eV. That puts (+2/0) 0.77 eV below HSE06's conduction-band bottom.", "At a charge of +2, its nearest Ti (at first 1.85 Å away) moves about 0.35 Å outwards. At a charge of 0, its nearest Ti (at first 1.85 Å away) moves about 0.15 Å outwards.", "At a charge of +1, DD-RSH-CAM leaves a force of 0.9 eV/Å, net of any in the perfect cell, on an atom of a localised state that misses being stable by 0.04 eV, so that state might gain up to some tenths of an eV by relaxing.", "No run was made at a negative charge, since the search stops where PBEsol shows no level of the defect's own for more electrons, so such a state isn't ruled out."]}, "run_times": {"this_property": ["Our DFT code, r²SCAN DFPT permittivity and Born charges with their ground state (22 atoms, 60 k-points, further k-points of its own for the field's response): 40 s on 4 vCPUs (AMD EPYC 9R45).", "Our DFT code, RPA@r²SCAN dielectric matrix at one q-point with its ground state (22 atoms, 2 k-points, 1,117 empty bands, 150 eV screening cutoff): 21 s on 16 vCPUs (AMD EPYC).", "Our DFT code, DD-RSH-CAM single point (22 atoms, 36 k-points): 2.7 min on 16 vCPUs (Intel Xeon).", "Our DFT code, DD-RSH-CAM's screened stand-in single point with band energies (22 atoms, 36 k-points, bands at 5 k-points): 3.0 min on 16 vCPUs (AMD EPYC).", "Our DFT code, r²SCAN single point (22 atoms, 36 k-points): 9 s on 4 vCPUs (AMD EPYC).", "Our DFT code, HSE06 single point with band energies (22 atoms, 36 k-points, bands at 5 k-points): 2.2 min on 16 vCPUs (AMD EPYC).", "Our DFT code, r²SCAN single point with band energies (22 atoms, 80 k-points, bands at 4 k-points): 13 s on 4 vCPUs (AMD EPYC).", "Our DFT code, r²SCAN DFPT Γ-point phonons, permittivity and Born charges with their ground state (22 atoms, 60 k-points, further k-points of its own for the field's response): 64 s on 16 vCPUs (AMD EPYC).", "pydefect, finite-size charge corrections, 14 runs: 2 to 9 s each on 4 vCPUs, summing to 47 s.", "Its runs, timed or not, include those on the perfect crystal, and the semilocal search for the defect's structures."]}}